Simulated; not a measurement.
{"formula": "NaGdO2", "space_group": "I4_1/amd", "property": "altermagnetism and spin splitting", "method": {"name": "r²SCAN", "program": "dft", "known_error": "Its classing of a given order agreed with a second analysis for all 137 antiferromagnets in our tests, so it is as sure as the calculated order and structure."}, "notes": ["In the calculated order, spins are opposed in all of the Gd–Gd pairs at 3.50 Å and in none at 4.65 Å. The real crystal's pattern can be another.", "The remaining notes are on the crystal's structure and ground state.", "The gap in r²SCAN is typically 20 to 30% too narrow, by our tests.", "r²SCAN can choose the wrong magnetic order, or give one to a crystal that really has none."], "structure": {"origin_choice": 2, "cell": {"a": 4.652, "c": 10.472}, "sites": [["Na", "4a", 0, 0.75, 0.125], ["Gd", "4b", 0, 0.25, 0.375], ["O", "8e", 0, 0.25, 0.153]], "relaxed_in": "r²SCAN", "starting_structure": "a measured one from the Crystallography Open Database"}, "values": {"is_altermagnet": false, "largest_spin_moment_within_a_sphere_μB": 6.86}, "ground_state": {"method": "r²SCAN", "program": "dft", "energy_above_hull_meV_per_atom": 0, "magnetic_order": "antiferromagnetic"}, "notes_on_the_results": {"notes": ["It isn't an altermagnet, since an inversion takes one spin's atoms to the other's, which makes the two spins' bands the same at every k-point. None of the orders that were searched is one."]}}